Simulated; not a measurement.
{"formula": "La2TeO6", "space_group": "P321", "property": "electric field gradients and quadrupole couplings", "method": {"name": "r²SCAN", "program": "dft", "known_error": "In our tests on 74 crystals, 83 quadrupole couplings of various elements lay typically 10% from the measured ones, and within 25% four times in five, though small ones can be far off."}, "notes": ["The gradients are for atoms at rest. Vzz is the tensor's principal value of largest size. A coupling is the size of eQVzz/h, for the isotope's tabulated quadrupole moment Q (Stone, IAEA, INDC(NDS)-0833, 2021). A site's number counts its element's sites in the structure's order.", "Spin–orbit coupling is left out, which can move the gradients at and beside Te. In our tests it moved some heavy elements' by next to nothing, and Bi's in Bi₂Se₃ by over half.", "The remaining notes are on the crystal's structure and ground state.", "The gap in r²SCAN is typically 20 to 30% too narrow, by our tests."], "structure": {"cell": {"a": 9.367, "c": 5.521}, "sites": [["La", "3e", 0.395, 0, 0], ["La", "3f", 0.7312, 0, 0.5], ["Te", "1a", 0, 0, 0], ["Te", "2d", "1/3", "2/3", 0.5144], ["O", "6g", 0.0608, 0.1883, 0.2065], ["O", "6g", 0.1409, 0.591, 0.3116], ["O", "6g", 0.2366, 0.473, 0.721]], "relaxed_in": "r²SCAN", "starting_structure": "a guess, made by putting other elements into another crystal's structure, and relaxing or resizing it with learned potentials"}, "values": {"sites": {"La1": {"Vzz_1e21_V_per_m2": -12.4, "asymmetry": 0.57, "Vzz_axis": "at 38° to its shortest bond (to O)", "isotope": "139La", "quadrupole_coupling_size_MHz": 61.7, "highest_NQR_line_MHz": 12.8}, "La2": {"Vzz_1e21_V_per_m2": 5.6, "asymmetry": 0.42, "Vzz_axis": "at 81° to its shortest bond (to O)", "isotope": "139La", "quadrupole_coupling_size_MHz": 27.9, "highest_NQR_line_MHz": 5.87}, "Te1": {"Vzz_1e21_V_per_m2": -1.9, "asymmetry": 0.0}, "Te2": {"Vzz_1e21_V_per_m2": -0.94, "asymmetry": 0.0}, "O1": {"Vzz_1e21_V_per_m2": 10.3, "asymmetry": 0.31, "isotope": "17O", "quadrupole_coupling_size_MHz": 6.37, "highest_NQR_line_MHz": 1.88}, "O2": {"Vzz_1e21_V_per_m2": 10.6, "asymmetry": 0.15, "isotope": "17O", "quadrupole_coupling_size_MHz": 6.58, "highest_NQR_line_MHz": 1.96}, "O3": {"Vzz_1e21_V_per_m2": 10.3, "asymmetry": 0.14, "isotope": "17O", "quadrupole_coupling_size_MHz": 6.35, "highest_NQR_line_MHz": 1.9}}}, "ground_state": {"method": "r²SCAN", "program": "dft", "energy_above_hull_meV_per_atom": 29, "magnetic_order": "none"}, "notes_on_the_results": {"notes": ["The remaining notes are on the crystal's structure and ground state.", "The crystal lies 29 meV per atom above another structure of this formula, one from the Materials Project in space group P2_12_12_1."]}, "run_times": {"this_property": ["r²SCAN single point with electric field gradients (27 atoms, 112 k-points): 15 s on 16 vCPUs (AMD EPYC)."]}}